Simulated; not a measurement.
{"formula": "PdSeO3", "space_group": "C2/m", "property": "Seebeck coefficient against doping and temperature", "of": {"carriers": "electrons"}, "method": {"name": "Boltzmann equation at a constant relaxation time, on HSE06's bands with spin–orbit coupling, as our own script fitted them to its levels and r²SCAN's", "program": "The DFT code and BoltzTraP2 26.3.1", "known_error": "In our tests on 16 doped crystals with gaps under 1 eV in r²SCAN, it missed 66 measured coefficients by 20 μV/K in the median, and nine in ten by under 70."}, "notes": ["BoltzTraP2 interpolated the bands from 242 k-points that symmetry leaves distinct, and misses further points near the edges by about 1 meV.", "Each mass is that of one parabolic band with as many electrons and the same conductivity or Seebeck coefficient.", "The values without an axis are for grains of all orientations side by side. In so low a symmetry the axes are the conductivity's principal ones, which are found anew at each doping and temperature.", "While one sign of carrier conducts, the coefficient depends on how the relaxation time changes with energy, and not on its length. The second set of values has scattering in proportion to the density of states, which in doped crystals missed measurements by more, nearly always falling short, and sometimes had the wrong sign.", "The highest power factor is sought among the dopings of 10¹⁷ to 10²¹ per cm³ that give the coefficient the carriers' own sign, and leave the Fermi level within 0.5 eV of the gap.", "Doping only moves the Fermi level in the static crystal's bands, which is crude at 10²¹ per cm³. Phonon drag and polarons are left out, and whether the crystal can be so doped or so heated isn't calculated."], "caution": "The crystal's structure or ground state is in some doubt; see the notes after the results.", "structure": {"cell": {"a": 6.582, "b": 7.082, "c": 7.017, "beta": 117.35}, "sites": [["Pd", "4e", 0.25, 0.25, 0], ["Se", "4i", 0.1691, 0, 0.3556], ["O", "4i", 0.1136, 0, 0.8655], ["O", "8j", 0.2244, 0.3083, 0.7096]], "relaxed_in": "r²SCAN+rVV10", "starting_structure": "a calculated one from the Materials Project"}, "values": {"net_doping_per_cm3": [1e+18, 1e+19, 1e+20, 1e+21], "seebeck_coefficient_microvolt_per_K": {"300 K": [-555, -358, -170, -37], "600 K": [-636, -438, -243, -72], "900 K": [-679, -481, -284, -101]}, "seebeck_coefficient_with_scattering_by_density_of_states_microvolt_per_K": {"300 K": [-512, -316, -133, -29], "600 K": [-599, -401, -210, -54], "900 K": [-646, -448, -252, -74]}, "seebeck_coefficient_by_axis_microvolt_per_K": {"best conducting": {"300 K": [-557, -360, -173, -37], "600 K": [-639, -441, -246, -71], "900 K": [-680, -481, -284, -96]}, "second": {"300 K": [-549, -352, -165, -38], "600 K": [-632, -434, -240, -74], "900 K": [-678, -480, -284, -105]}, "third": {"300 K": [-577, -379, -182, -29], "600 K": [-639, -440, -241, -65], "900 K": [-680, -481, -284, -118]}}, "conductivity_over_relaxation_time_1e18_per_ohm_m_s": {"300 K": [0.026, 0.26, 2.6, 22], "600 K": [0.025, 0.25, 2.4, 21], "900 K": [0.023, 0.23, 2.3, 20]}, "conductivity_over_relaxation_time_by_axis_1e18_per_ohm_m_s": {"best conducting": {"300 K": [0.043, 0.43, 4.3, 38], "600 K": [0.041, 0.41, 4.1, 36], "900 K": [0.039, 0.39, 3.8, 34]}, "second": {"300 K": [0.032, 0.32, 3.1, 24], "600 K": [0.028, 0.28, 2.8, 24], "900 K": [0.026, 0.26, 2.6, 23]}, "third": {"300 K": [0.0042, 0.042, 0.45, 3.4], "600 K": [0.0043, 0.043, 0.43, 3.3], "900 K": [0.004, 0.04, 0.4, 3.3]}}, "fermi_level_above_the_conduction_band_bottom_eV": {"300 K": [-0.11, -0.04, 0.03, 0.21], "600 K": [-0.26, -0.14, -0.01, 0.21], "900 K": [-0.44, -0.26, -0.07, 0.2]}, "conductivity_mass_in_electron_masses": {"300 K": [1.1, 1.1, 1.1, 1.3], "600 K": [1.1, 1.1, 1.2, 1.3], "900 K": [1.2, 1.2, 1.2, 1.4]}, "seebeck_mass_in_electron_masses": {"300 K": [1.6, 1.6, 1.6, 1.2], "600 K": [1.5, 1.5, 1.5, 1.2], "900 K": [1.4, 1.4, 1.4, 1.2]}, "highest_power_factor_over_relaxation_time_1e10_W_per_m_K2_s": {"300 K": 7.7, "600 K": 17, "900 K": 25}, "doping_at_that_power_factor_per_cm3": {"300 K": 1e+20, "600 K": 3e+20, "900 K": 4e+20}, "seebeck_coefficient_at_that_power_factor_microvolt_per_K": {"300 K": -146, "600 K": -160, "900 K": -170}, "gap_of_these_bands_eV": 2.18}, "ground_state": {"method": "r²SCAN+rVV10", "program": "dft", "energy_above_hull_meV_per_atom": 7, "magnetic_order": "none"}, "notes_on_the_results": {"notes": ["The bands are r²SCAN's, corrected by a fit to HSE06's own levels at 44 k-points. Near the edges the fit misses a point that is left out of it by about 2 meV, on average.", "The bands have a gap of 2.18 eV, against a gap of 0.72 eV in r²SCAN with spin–orbit coupling.", "Within 0.3 eV of their bottom, the conduction bands have minima at Γ (one valley).", "The remaining notes are on the crystal's structure and ground state.", "In our tests on compounds of Rh, Ir, Pd, Pt or Au with oxygen or a halogen, so narrow a gap in r²SCAN+rVV10 was typically 45 to 65% narrower than HSE06's, which may itself be too wide."]}, "run_times": {"this_property": ["r²SCAN single point, 2 runs (10 atoms): 7 s (64 k-points) and 10 s (288 k-points) on 4 vCPUs (AMD EPYC).", "r²SCAN single point with band energies (10 atoms, 144 k-points, bands at 258 k-points): 8 s on 16 vCPUs (AMD EPYC).", "r²SCAN single point with band energies (10 atoms, 144 k-points, bands at 22 k-points): 7 s on 4 vCPUs (AMD EPYC).", "r²SCAN+SOC single point with band energies, 5 runs (10 atoms, 128 k-points): from 12 s (bands at 4 k-points) to 38 s (bands at 105 k-points) on 16 vCPUs, summing to 1.8 min.", "Gaussian-process model of a hybrid's correction to the bands, 3 runs: 2 s each on 4 vCPUs (AMD EPYC), summing to 6 s.", "HSE06+SOC single point with band energies, 2 runs (10 atoms, 30 k-points, light settings): 65 s (bands at 18 k-points) and 66 s (bands at 14 k-points) on 16 vCPUs (AMD EPYC).", "BoltzTraP2, band interpolation and Boltzmann transport (10 atoms, 7 bands, 242 irreducible k-points): 7 s on 4 vCPUs (AMD EPYC).", "BoltzTraP2, band interpolation and search for valleys (10 atoms, 7 bands, 242 irreducible k-points): 3 s on 4 vCPUs (AMD EPYC).", "Together these used 69 vCPU-minutes."]}}